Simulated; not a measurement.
{"formula": "SrSiO3", "space_group": "P2_1/c", "property": "refractive index and optical absorption", "method": {"name": "r²SCAN by independent particles, moved to HSE06's gap, without excitons, local fields, phonons or spin–orbit coupling", "program": "dft", "known_error": "In our tests on 54 crystals with direct gaps over 1.2 eV, it missed the refractive index measured below the gap by 3% on average, while Abbe numbers were about a quarter too high, and absorption near the edge was often only half the measured."}, "notes": ["The onsets share the error of HSE06's gap. In our tests on 19 crystals other than halides to which it gave over 6 eV, HSE06 missed the measured gap, mostly an edge of absorption, by 0.65 eV on average, and was usually too narrow.", "The remaining notes are on the crystal's structure and ground state.", "The measured crystal that matches it was made under high pressure, and may be only metastable at normal pressure.", "A real form can lie above another if it is made at high pressure or temperature. DFT can also misrank two forms, as r²SCAN puts rutile above anatase, and hcp Co above bcc.", "The gap in r²SCAN is typically 20 to 30% too narrow, by our tests."], "caution": "The crystal's structure or ground state is in some doubt; see the notes after the results.", "values": {"refractive_index_at_long_wavelengths": 1.66, "electronic_permittivity": 2.76, "refractive_index_at_589_nm": 1.67, "birefringence_at_long_wavelengths": 0.003, "birefringence_at_589_nm": 0.003, "abbe_number": 69, "onset_of_direct_absorption_at_1_per_μm_eV": 7.02, "onset_above_band_gap_eV": 0.51, "onset_of_direct_absorption_at_10_per_μm_eV": 8.15, "direct_absorption_at_589_nm_per_μm": 0, "efficiency_of_an_ideal_solar_cell_0.5_μm_thick_by_direct_absorption_percent": 0.0}, "measured": ["Measured on SrSiO3 (monoclinic): refractive index 1.637 (at 589 nm, larger of two listed indices)."], "structure": {"cell": {"a": 7.476, "b": 6.079, "c": 13.487, "beta": 117}, "sites": [["Sr", "4e", 0.2151, 0.0994, 0.1256], ["Sr", "4e", 0.2564, 0.5906, 0.3403], ["Si", "4e", 0.1585, 0.0879, 0.4081], ["Si", "4e", 0.4504, 0.6498, 0.1182], ["O", "4e", 0.012, 0.6163, 0.8528], ["O", "4e", 0.0564, 0.1761, 0.8996], ["O", "4e", 0.3073, 0.0894, 0.3442], ["O", "4e", 0.3176, 0.0595, 0.5422], ["O", "4e", 0.3978, 0.6291, 0.547], ["O", "4e", 0.4334, 0.6741, 0.2312]], "relaxed_in": "r²SCAN", "starting_structure": "a measured one from the Crystallography Open Database"}, "ground_state": {"method": "r²SCAN", "program": "dft", "energy_above_hull_meV_per_atom": 26, "magnetic_order": "none"}, "notes_on_the_results": {"notes": ["Every transition is moved up by 1.03 eV, which makes the least direct gap 6.53 eV, as in HSE06. That is also its band gap, to within 0.02 eV.", "The transition across r²SCAN's least direct gap, at Γ, is weak: its Kane energy 2|p|²/m is 0.33 eV, as a mean over polarisations. That is summed over the 2 transitions within about 0.03 eV of the lowest. The first transition at that point whose mean Kane energy is 1 eV or more lies 0.49 eV higher.", "Direct absorption that is under 1 per μm, but can still matter in a thick piece, begins at the least direct gap of 6.53 eV.", "Some polarisation reaches 1 per μm at 6.80 eV, and at 7.05 eV all of them do, a spread of 0.25 eV.", "Up to 14 eV, the mean ε₂, smoothed, has a peak of 3.2 at 10.5 eV.", "The remaining notes are on the crystal's structure and ground state.", "The crystal lies 26 meV per atom above another structure of this formula, a measured one (COD 2006166) in space group C2/c."]}, "run_times": {"this_property": ["HSE06 single point with band energies (40 atoms, 12 k-points, bands at 1 k-point): 3.4 min on 16 vCPUs (Intel Xeon).", "r²SCAN single point with independent-particle optics, 2 runs (40 atoms, 36 k-points): 22 s (1 k-point for the optics, 115 empty bands) and 4.5 min (158 empty bands) on 16 vCPUs (AMD EPYC).", "Together these used 2.2 vCPU-hours."]}}